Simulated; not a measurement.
{"formula": "Ba12SrAg6", "space_group": "Im-3", "property": "electric field gradients and quadrupole couplings", "method": {"name": "r²SCAN", "program": "dft", "known_error": "These runs use the DFT code's usual PAW data, as the ground state did."}, "notes": ["The gradients are for atoms at rest. Vzz is the tensor's principal value of largest size. A coupling is the size of eQVzz/h, for the isotope's tabulated quadrupole moment Q (Stone, IAEA, INDC(NDS)-0833, 2021).", "The gradients are those of the magnetic state, whose order, uneven filling of the orbitals or slight distortion can give a site a gradient or an asymmetry that the structure's symmetry forbids. Where it makes a site's atoms differ, the largest is given. An NQR line leaves out the hyperfine field of that order, which would split it.", "The remaining notes are on the crystal's structure and ground state.", "r²SCAN can give a metal moments that are too large, or that the real one lacks, and can choose the wrong order."], "caution": "Some of these results are doubtful; see the notes after them.", "structure": {"cell": {"a": 12.243}, "sites": [["Ba", "24g", 0, 0.1818, 0.3159], ["Sr", "2a", 0, 0, 0], ["Ag", "12e", 0.116, 0, 0.5]], "relaxed_in": "r²SCAN", "starting_structure": "a calculated one from the Alexandria database"}, "values": {"sites": {"Ba": {"Vzz_1e21_V_per_m2": -3.34, "asymmetry": 0.44, "Vzz_axis": "at 84° to its shortest bond (to Ag)", "isotope": "137Ba", "quadrupole_coupling_size_MHz": 19.0, "highest_NQR_line_MHz": 9.82}, "Sr": {"Vzz_1e21_V_per_m2": 0.0}, "Ag": {"Vzz_1e21_V_per_m2": 7.93, "asymmetry": 0.04}}}, "ground_state": {"method": "r²SCAN", "program": "dft", "energy_above_hull_meV_per_atom": null, "magnetic_order": "ferromagnetic", "kind_of_order_is_decided_in_this_method": false}, "notes_on_the_results": {"notes": ["At Ag, a coarser mesh of k-points may change the gradient by up to a quarter, or by 0.04 × 10²¹ V/m² where it is small.", "The remaining notes are on the crystal's structure and ground state.", "The magnetic order is undecided, since no order with opposed spins was tried.", "We don't give the energy above the hull, which is in doubt."]}, "run_times": {"this_property": ["r²SCAN single point with electric field gradients (19 atoms, 6×6×6 k-mesh, spin-polarised): 5.8 min on 16 vCPUs (Intel Xeon).", "r²SCAN single point with electric field gradients on a coarser k-mesh as a check (19 atoms, 5×5×5 k-mesh, spin-polarised): 12 min on 4 vCPUs (Intel Xeon).", "Together these used 2.4 vCPU-hours."]}}